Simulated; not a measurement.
{"formula": "TlAg3ZrTe4", "space_group": "P-43m", "property": "relaxed structure and formation energy", "method": {"name": "r²SCAN+rVV10", "program": "our DFT code"}, "notes": ["A learned potential took the relaxation's first steps, and DFT finished it. No distortion of lower symmetry was looked for, except any that an order of spins or orbitals brings, so the crystal may be unstable against one.", "The values with spin–orbit coupling rest on a further run, with no atom moved. All the others leave it out. In our tests on six compounds, our DFT code and VASP differed by 0.01 eV per atom on average in the coupling's effect on the formation energy.", "The hull is built from a list of measured and predicted phases of these elements, in the same method. Most of those were relaxed by a learned potential and then loosely by DFT, which in a few left the potential's cell as it was.", "In our tests the cohesive energies of 22 transition metals missed by 0.4 eV per atom on average, and a compound carries its elements' errors in proportion.", "Without spin–orbit coupling, which lowers free atoms of Tl, Pb, Bi and Po, the cohesive energy is too high.", "The formation energy is relative to hcp Tl, fcc Ag, ω-Zr (lower in r²SCAN+rVV10 than its usual form) and trigonal Te.", "Our list of phases has no other structure of this formula, so none was compared.", "r²SCAN+rVV10 puts Cu's and Ag's filled d levels too high, so such a compound's gap is typically 0.6 to 1.1 eV too narrow, and can close.", "With spin–orbit coupling a gap in r²SCAN+rVV10 is usually too narrow, so it needn't be nearer the real one than the gap without."], "values": {"formation_energy_eV_per_atom": -0.36, "energy_above_hull_meV_per_atom": 115, "cohesive_energy_eV_per_atom": 3.46, "band_gap_eV": 1.75, "gap_is_direct": false, "least_direct_gap_eV": 2.16, "density_g_per_cm3": 6.05, "volume_Å3_per_atom": 34.44, "magnetic_order": "none", "formation_energy_with_spin_orbit_eV_per_atom": -0.341, "band_gap_with_spin_orbit_eV": 1.57, "least_direct_gap_with_spin_orbit_eV": 2.03, "dimensions_of_bonding": 3, "is_polar": false, "nearest_neighbours_Å": {"Zr–Te": 2.73, "Ag–Te": 2.87, "Tl–Te": 3.13}, "neighbours": {"Tl": "4 Te at 3.13 Å [TlTe₄ tetrahedron]", "Ag": "4 Te at 2.87 Å and 2 Zr at 3.38 Å [AgTe₄ tetrahedron, angles 102 to 113°]", "Zr": "4 Te at 2.73 Å and 6 Ag at 3.38 Å [ZrTe₄ tetrahedron]", "Te": "1 Zr at 2.73 Å, 3 Ag at 2.87 Å and 1 Tl at 3.13 Å"}, "lowest_mixture_of_other_formulas": [{"formula": "TlAgZrTe3", "space_group": "Pnma", "share_of_atoms": 0.667, "formation_energy_eV_per_atom": -0.673, "structure_is_from": "OQMD"}, {"formula": "Ag2Te", "space_group": "P2_1/c", "share_of_atoms": 0.333, "formation_energy_eV_per_atom": -0.081, "structure_is_from": "the Materials Project"}], "energy_above_that_mixture_meV_per_atom": 115}, "structure": {"cell": {"a": 6.767}, "sites": [["Tl", "1a", 0, 0, 0], ["Ag", "3c", 0, 0.5, 0.5], ["Zr", "1b", 0.5, 0.5, 0.5], ["Te", "4e", 0.2673, 0.2673, 0.2673]], "relaxed_in": "r²SCAN+rVV10", "before_relaxation": {"source": "a calculated one from the Open Quantum Materials Database", "space_group": "P-43m", "cell": {"a": 6.808}, "sites": [["Tl", "1a", 0, 0, 0], ["Ag", "3c", 0, 0.5, 0.5], ["Zr", "1b", 0.5, 0.5, 0.5], ["Te", "4e", 0.2674, 0.2674, 0.2674]]}}, "notes_on_the_results": {"notes": ["Through its 4 Te, Tl shares corners with 12 Ag and 4 Zr. Through its 4 Te, Ag shares edges with 2 Zr, and corners with 4 Tl and 8 Ag (Ag–Te–Ag 113°). Through its 4 Te, Zr shares edges with 6 Ag, and corners with 4 Tl.", "No moments survive from a start with parallel spins.", "The band gap is indirect, from R to X. The least direct gap lies at a point near k = (0.5, 0.08, 0). Here k is in the reciprocal axes of the conventional cell."], "on_the_method": {"known_error": "On compounds with a large volume per atom in our tests, it missed measured formation enthalpies by 0.06 eV per atom and volumes by 1.7% on average. Its competing phases and elements may have used any of our builds. Put on one zero, their energies agreed within 0.13 meV per atom in nine of ten, but about one magnetic run in fifty ended in another state."}}, "run_times": {"relaxation_and_ground_state": ["The learned potential PET-MAD, first guess at the structure, which DFT may not use (9 atoms): 9 s on 4 vCPUs (AMD EPYC).", "Our DFT code, r²SCAN+rVV10 single point, 3 runs (9 atoms): from 7 s (3×3×3 k-mesh) to 17 s (32 k-points, spin-polarised) on 4 vCPUs (Intel Xeon), summing to 38 s.", "Our DFT code, r²SCAN+rVV10 relaxation (9 atoms, 32 k-points, 5 steps): 19 s on 4 vCPUs (Intel Xeon).", "Our DFT code, r²SCAN+rVV10 single point with band energies, 3 runs (9 atoms, 32 k-points): from 10 s (bands at 19 k-points) to 23 s (bands at 14 k-points) on 4 vCPUs (Intel Xeon), summing to 46 s.", "Our DFT code, r²SCAN+rVV10+SOC single point with band energies, 2 runs (9 atoms, 3×3×3 k-mesh): 15 s (bands at 9 k-points) and 16 s (with a search for the band edges over many further k-points) on 16 vCPUs (Intel Xeon).", "Together these used 16 vCPU-minutes."]}}